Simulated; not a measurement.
{"step": "SiH3Cl* → SiH3* + Cl*", "covered_by": "I*, 7 in the cell, or 5.6 a nm²", "face": "tetragonal MoSi₂(112)", "about": "Part of a network of reactions for the thermal atomic layer deposition of MoSi2 on itself. The slab was cut from the crystal at rev-vdW-DF2's lattice (a = 3.215, c = 7.867 Å), and is 8.3 Å thick, with its lowest 57% of atoms held and Si outermost. In rev-vdW-DF2 it had the lowest surface energy of 19 endings of 9 low-index faces that aren't polar, each in its smallest cell, at chemical potentials midway between those of the film's equilibria with its two neighbouring solids. In rev-vdW-DF2's tests of this slab with Cl, CO and an adatom, a finer k-mesh than the energies' moved an energy of adsorption by up to 0.02 eV (1.8%), a wider cell (where the site was the same) by 0.03 eV (2.3%), and more held layers by 0.09 eV (7.4%), where the percentages are of those energies' mean size. Its outer atoms shift off their symmetric places, in patterns that lie within 0.02 eV a cell of one another. The film is taken to be this form of the crystal, though it may grow in another, or be amorphous.", "method": "Plane-wave PAW DFT in our DFT code. rev-vdW-DF2 made the structures and vibrations, from starts that learned potentials proposed, and r²SCAN+rVV10, optB88-vdW and RPBE are single points on those structures. optB88-vdW is close kin to rev-vdW-DF2, so their agreement shows little. RPBE has no dispersion, so it binds large fragments too weakly, to the slab and to each other. A star marks what is adsorbed. Energies are electronic, with no zero-point energy unless they say so. PET-MAD ran with D3 dispersion. The slab is Mo24Si60, with its lowest 48 atoms held, in a cell of 1.24 nm² by 25 Å, with a dipole correction. Its k-mesh is 2×2 shifted for structures and 3×3 for energies, which are extrapolated from a Gaussian smearing of 0.2 eV. Each energy had a search for lower electronic states. rev-vdW-DF2's also tested for a magnet, and the other methods have spin only where it found one. In a bond or a structure the slab's atoms are marked (s) and the layer's (l), and z is from the slab's highest atom under the layer alone. Atoms count as bonded within 1.22 times the sum of their covalent radii plus 0.1 Å, and hollows of different stacking aren't told apart. Wavenumbers are with the slab held still, so by the reduced mass the stretch of a bond to one of its atoms is too low, by up to about half where that atom is much the lighter. The layer is held still too, so the stretch of a heavy atom's bond to one of its light atoms can be several times too low. The layer's copies are spectators, and whatever the equation names is added to them. Every structure has that same count, which stay whole on the slab but are arranged anew, and its energy is taken against the layer alone, as its own search arranged it, which needn't be the lowest way. What is added can squeeze the spectators into the rest of a small cell, which can cost more than on a wide face at this coverage. Only a metal atom that is added, bare or in a complex, may bond to spectators, and not if one of its ligands is their like. Any other bond to one counts as another species, and so as another step. Whether such a layer would form, or last at a process's temperature, isn't tested here. Each reactant and product is at its lowest found, in a cell of its own with the whole layer. But SiH3Cl* was sought by landing the free molecule, so a lower form may lie behind a barrier. A path may pass through such a form, and the values still count from the given one.", "the_layer_alone_in_rev-vdW-DF2": {"copies_by_their_bonds": {"I to 1 Si": 6, "I to 1 Mo and 2 Si": 1}, "it_rebuilds_the_face": "It moves atoms of the slab by up to about 1.0 Å."}, "search": "The learned potential PET-MAD began 18 scans and 40 guesses with the bonds half made, tried tops in 96 further arrangements of the spectators, and refined the lowest. DFT tried 2 of its lowest paths, and a lower one may exist. Moves between sites, of the spectators too, are taken to be faster than the step.", "known_errors": ["Against 15 barriers of small molecules on Ru, Rh, Ir and NiAl, derived from measurements (three are those of functionals that match molecular beams, one of them RPBE), the mean absolute error was 0.41 eV (46% of the mean size) in rev-vdW-DF2, 0.50 (55%) in r²SCAN+rVV10, 0.35 (39%) in optB88-vdW and 0.16 (18%) in RPBE. On average rev-vdW-DF2 put the 7 from the gas 0.56 eV (77%) too low, the 5 splittings on the surface 0.29 eV (31%) too low and the 3 recombinations 0.28 eV (22%) too high. In rev-vdW-DF2, 29 differences between them of over 0.2 eV (0.87 on average) were 58% off, and 86% had the right sign. So rev-vdW-DF2 missed our pass mark (0.2 eV and 25%, with differences under 50% off and 85% right in sign). RPBE met it. Trends between faces are barely tested. No measured case had a halogen, a precursor or a large ligand, or was on Mo or a silicide.", "That check is of clean faces. Among spectators only two values were checked, water's binding among O on Ru and CO's barrier to burning among O on Rh (with 0.44 of a layer, against the measured 0.5), and the mean absolute error was 0.18 eV (20% of the mean size) in rev-vdW-DF2, 0.33 (37%) in r²SCAN+rVV10, 0.18 (21%) in optB88-vdW and 0.27 (30%) in RPBE. These are too few for a pass.", "A lower arrangement may exist. A fragment that is no step's reactant has seldom had such a start.", "Of 161 random states and tops on covered faces, a search twice as long from another seed found one lower by over 0.1 eV for 29 (18%), by 1.12 eV at most, and only a higher one for 25. It found one for 1 of the 2 that had none.", "In 14 random cases with no spin in the narrower cells, VASP's r²SCAN+rVV10 gave the saddles' heights over their two ends within 0.008 eV of this program's on average (1.0% of their mean size), and 0.04 eV at worst."], "outcome": "The top is a saddle that was converged on DFT's forces, with a negative curvature along its mode. DFT relaxations from its two sides gave the structures before and after it. Those could stop at 0.05 eV/Å, so either may be a shelf and no true minimum.", "top_above_the_reactants_eV": {"covered": {"rev-vdW-DF2": 1.46, "r²SCAN+rVV10": 1.57, "optB88-vdW": 1.54, "RPBE": 2.6, "range": "1.14 eV, 64% of their mean size (0.11 eV without RPBE)"}, "clean": {"rev-vdW-DF2": 0.34, "r²SCAN+rVV10": 0.41, "optB88-vdW": 0.41, "RPBE": 0.52}}, "top_above_the_free_molecule_eV": {"covered": {"rev-vdW-DF2": 1.24, "r²SCAN+rVV10": 1.35, "optB88-vdW": 1.24, "RPBE": 2.7, "range": "1.46 eV, 89% of their mean size (0.11 eV without RPBE)", "signs": "agree"}, "clean": {"rev-vdW-DF2": 0.0, "r²SCAN+rVV10": 0.06, "optB88-vdW": 0.01, "RPBE": 0.66}}, "top_above_the_products_eV": {"covered": {"rev-vdW-DF2": 1.33, "r²SCAN+rVV10": 1.54, "optB88-vdW": 1.26, "RPBE": 1.17, "range": "0.37 eV, 28% of their mean size (0.28 eV without RPBE)"}, "clean": {"rev-vdW-DF2": 1.53, "r²SCAN+rVV10": 1.73, "optB88-vdW": 1.6, "RPBE": 1.74}}, "reaction_energy_eV": {"covered": {"rev-vdW-DF2": 0.12, "r²SCAN+rVV10": 0.03, "optB88-vdW": 0.28, "RPBE": 1.43, "range": "1.40 eV, 301% of their mean size (0.25 eV without RPBE)", "signs": "too near zero to tell"}, "clean": {"rev-vdW-DF2": -1.19, "r²SCAN+rVV10": -1.32, "optB88-vdW": -1.19, "RPBE": -1.22}}, "rise_of_the_top_from_the_clean_face_eV": {"rev-vdW-DF2": 1.24, "r²SCAN+rVV10": 1.29, "optB88-vdW": 1.23, "RPBE": 2.03, "range": "0.80 eV, 55% of their mean size (0.06 eV without RPBE)", "signs": "agree"}, "rates": {"about": "By transition-state theory, at kT/h over the highest in free energy of the top and the two sides, with no tunnelling, diffusion or count of equivalent paths. Where two fragments meet, a constant is per site, and is to be multiplied by both coverages. The adsorbate's atoms vibrate harmonically on a rigid slab, with imaginary modes and those under 50 cm⁻¹ raised to that, which understates the entropy of what is loosely bound. They leave out the layer's own vibrations and the entropy of its arrangements.", "°C": [200, 300, 400], "forward": {"rev-vdW-DF2_zero_point_change_to_the_top_eV": -0.02, "rev-vdW-DF2_prefactor_over_the_top_at_300_°C_per_s": "1.0e+11", "log10_rate_constant_per_s": {"rev-vdW-DF2": [-4.2, -1.6, 0.3], "r²SCAN+rVV10": [-5.5, -2.6, -0.6], "optB88-vdW": [-5.1, -2.3, -0.3], "RPBE": [-16.5, -11.7, -8.3], "range": [12.3, 10.1, 8.6], "range_without_RPBE": [1.3, 1.0, 0.9]}}, "backward": {"rev-vdW-DF2_zero_point_change_to_the_top_eV": -0.03, "rev-vdW-DF2_prefactor_over_the_top_at_300_°C_per_s": "3.2e+13", "log10_rate_constant_per_s": {"rev-vdW-DF2": [-0.5, 2.0, 3.8], "r²SCAN+rVV10": [-2.7, 0.2, 2.2], "optB88-vdW": [0.3, 2.7, 4.3], "RPBE": [1.3, 3.5, 5.0], "range": [4.0, 3.3, 2.8], "range_without_RPBE": [3.0, 2.5, 2.1]}}, "from_the_gas": {"about": "Of an ideal gas that is trapped at every collision, and then either leaves or takes this step, on 15 sites a nm². It assumes a free way to where the path begins, which may be a ready hole in the layer, so the real chance may be orders of magnitude lower.", "collisions_per_site_and_s_at_10_Pa": [9900.0, 9000.0, 8300.0], "log10_chance_per_collision_if_the_way_in_is_free": {"rev-vdW-DF2": [-17.3, -14.8, -13.0], "r²SCAN+rVV10": [-18.4, -15.7, -13.8], "optB88-vdW": [-17.3, -14.8, -13.0], "RPBE": [-32.7, -27.5, -23.9], "range": [15.4, 12.7, 10.9], "range_without_RPBE": [1.1, 0.9, 0.8]}}}, "in_rev-vdW-DF2": {"apart": {"SiH3Cl*": "it lies clear of the slab", "Cl*": "Cl to 1 Si", "SiH3*": "Si to 1 Mo and 2 Si; H to 1 Si"}, "along_the_path": {"before": {"eV_against_the_top_on_the_structures_mesh": -1.04, "parting_Si1–Cl5_Å": 2.1, "bonded": "it lies clear of the slab"}, "top": {"eV_against_the_top_on_the_structures_mesh": 0.0, "parting_Si1–Cl5_Å": 2.42, "bonded": "Si to 1 Si; Cl to 1 Si"}, "after": {"eV_against_the_top_on_the_structures_mesh": -0.59, "parting_Si1–Cl5_Å": 3.3, "bonded": "Si to 1 Si; Cl to 1 Si"}}, "at_the_top": {"bonds_to_the_slab_Å": {"Si1–Si(s)": [2.66], "Cl5–Si(s)": [2.54]}, "own_bonds_Å": {"Si1–H2": 1.49, "Si1–H3": 1.49, "Si1–H4": 1.5, "Si1–Cl5": 2.42}, "bader_charge_e": -0.25, "bader_charges_e": {"Si1": 2.29, "H2": -0.64, "H3": -0.64, "H4": -0.63, "Cl5": -0.63}, "work_function_eV": {"the_layer_alone": 5.22, "with_it": 5.12}, "wavenumbers_cm-1": "218i 73 79 116 169 221 306 527 593 817 848 986 2060 2126 2148", "to_the_nearest_spectators_Å": ["Cl5–I(l) 3.45", "Si1–I(l) 3.64", "Cl5–I(l) 3.80"], "structure_Å": "Si1 0.00 0.00 2.21; H2 1.43 -0.16 1.81; H3 -0.21 -0.39 3.64; H4 -0.42 1.44 2.18; Cl5 -0.65 -2.30 1.79; Si(s) -0.78 -0.01 -0.33; Si(s) -0.19 -2.38 -0.71; I(l) 0.35 -5.56 1.27; I(l) -3.62 0.35 2.34; I(l) 2.98 -3.33 2.23"}}, "notes": ["The two faces' tops are bound in unlike ways, so their difference includes a change of path."], "notes_on_the_results": {"doubts": ["SiH3Cl*, with the layer, moves an atom of the slab by about 0.97 Å, so it doesn't simply lie on the face as that was cut.", "Cl*, with the layer, moves an atom of the slab by about 0.87 Å, so it doesn't simply lie on the face as that was cut.", "SiH3*, with the layer, moves an atom of the slab by about 1.09 Å, so it doesn't simply lie on the face as that was cut.", "The top, with the layer, moves an atom of the slab by about 0.86 Å, so it doesn't simply lie on the face as that was cut."]}, "run_times": ["a search for a fragment's layers with the learned potential PET-MAD (102 atoms): 2,400 s on 16 vCPUs (AMD EPYC).", "anneals by molecular dynamics, and relaxations with a learned potential, and not DFT (91 atoms): 99 s on one shared H100.", "relaxations with a learned potential, and not DFT (91 atoms): 2 s on one shared H100.", "rev-vdW-DF2 relaxation of a slab in our DFT code, 5 runs (91 atoms): 82 to 114 s each on 16 vCPUs (AMD EPYC).", "rev-vdW-DF2 single point on a slab in our DFT code, with a search for lower electronic states, 3 runs (91 to 96 atoms): 75 to 845 s each on 16 vCPUs (AMD EPYC, Intel Xeon).", "a search for a fragment's poses with the learned potential PET-MAD (89 atoms): 198 s on 16 vCPUs (AMD EPYC).", "a search for a step's saddles with the learned potential PET-MAD, 2 runs (89 to 96 atoms): 928 to 1,959 s each on 16 vCPUs (AMD EPYC, Intel Xeon).", "a search for a fragment's poses among spectators with the learned potential PET-MAD (96 atoms): 881 s on 16 vCPUs (Intel Xeon).", "rev-vdW-DF2 search for a saddle and its ends in our DFT code, with the learned potential PET-MAD choosing the steps (96 atoms): 532 s on 16 vCPUs (AMD EPYC).", "r²SCAN+rVV10 single point on a slab in our DFT code, with a search for lower electronic states, 2 runs (91 to 96 atoms): 192 to 382 s each on 16 vCPUs (AMD EPYC, Intel Xeon).", "optB88-vdW single point on a slab in our DFT code, with a search for lower electronic states, 2 runs (91 to 96 atoms): 60 to 85 s each on 16 vCPUs (AMD EPYC, Intel Xeon).", "RPBE single point on a slab in our DFT code, with a search for lower electronic states, 2 runs (91 to 96 atoms): 32 to 61 s each on 16 vCPUs (AMD EPYC).", "rev-vdW-DF2 force constants of an adsorbate by finite differences in our DFT code (96 atoms): 423 s on 16 vCPUs (AMD EPYC)."]}